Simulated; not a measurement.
{"what": "the Si 2p and O 1s XPS lines at a defect", "defect": "a dangling bond on Si, backed by two O and one Si", "place": "1.4 Å into the amorphous SiO₂ from interface 1, strained Si₀.₇₅Ge₀.₂₅(110) under SiO₂", "stack": "SiO₂ on strained Si₀.₇₅Ge₀.₂₅(110)", "series": ["XPS lines: the dangling bonds of one stack, in a stack of SiO₂ on strained Si₀.₇₅Ge₀.₂₅(110)", "XPS lines: the dangling bond left at site 123 in a stack of SiO₂ on Si(110), and in stacks of the same bonding, by the channel's share of Ge"], "model": "The clean cell has 231 atoms and is 10.9 × 11.5 Å in the plane. It repeats 19 Å of Si₀.₇₅Ge₀.₂₅ and 12 Å of amorphous SiO₂, with no vacuum. In the plane the Si₀.₇₅Ge₀.₂₅ has r²SCAN's lattice constant of Si (a = 5.444 Å). The alloy has its share of Ge in each plane, at random, but its atoms that bond to the film's anions are all Si, and so are those that bear H. Its band edges are those of a 16-atom cell, which in r²SCAN lay within 0.06 eV (about 10% of the gap) of the mean of six random 64-atom ones. The film is one small, fully bonded network of about 2.3 g/cm³, which stands in for the glass. The channel's atoms with one, two and three bonds to O number 10, 1 and 0 at interface 1, and 10, 0 and 0 at interface 2. The cell has the bonds of a model of SiO₂ on Si(110). That is one of 48 networks that were annealed by switching bonds under a model of springs, with six H atoms on chosen sorts of site. The learned potential PET-MAD relaxed the lowest, and r²SCAN chose among eight for a low energy, a clean gap, a small field in the channel and a usual density. The cell was aged until 47 anneals and pushes with PET-MAD proposed nothing that r²SCAN put 0.01 eV lower. r²SCAN then relaxed its atoms and its period. A real interface has many local structures, and this is only one.", "method": "XPS binding energies by ΔSCF in VASP 6.6.1, with plane waves to 420 eV and PAW potentials, in the screened hybrid HSE06, the meta-GGA r²SCAN and the GGA PBEsol, each self-consistent. A binding energy is the total energy with one core electron taken from one atom, less the ground state's, with the atoms held. The valence electrons relax about the hole. The hole is spherical and has no spin, and the other core electrons are frozen, so there are no multiplets, spin–orbit splittings, satellites or widths. The structures were relaxed beforehand in our DFT code's HSE06. The runs have the one k-point (¼, ¼, ¼). The electron leaves the cell, and the hole's periodic images are removed by this study's own solution of Komsa and Pasquarello's model, with the layers' calculated optical permittivities. That leaves a lone hole at its nearest interface, with the thick layer on each side going on for ever, and with any layer of under 8.5 Å between them as it is. No layer has free carriers. The defect has the lowest form that a search found near its site, from starts that were built by rule or proposed by learned potentials. It's named as it was built, and its bonds show what it became. Only a few of the added and near atoms have a hole. Most near ones were picked for a bond to an added atom or for the largest change of their potential in our DFT code, so they aren't typical. Each charge has the spin that a search for lower electronic states found in our DFT code, and keeps it with the hole. Of the charges that stayed at the defect, those given are up to three that HSE06 has lowest as the Fermi level crosses the gap of Si₀.₇₅Ge₀.₂₅, with the one at its top, and the neutral one of a bare O vacancy. None under −4 was tried, and those over +4 only for some impurities and added protons. The defect's own images are removed by that model too, with static permittivities, and its cell is lined up with the clean stack at the far atoms. The PAW files are Ge_d_GW, H, O and Si_GW. VASP's warning from BRMIX comes once, as a charged cell's run starts from neutral atoms' densities, and is harmless there. Where mixing didn't settle, a run went on by direct minimisation, and any error from FEXCP is that first try's.", "known_errors": "Against measurements, this study's HSE06 values (r²SCAN's at metals) were off on average by 0.32 eV (28.4%) in 55 shifts of atoms at interfaces or defects (with the right sign in 50 of the 51 of 0.3 eV or more), 0.33 eV (12.1%) in 16 shifts between layers (with the right sign in 16 of the 16 of 0.3 eV or more) and 0.42 eV (42% of a typical shift of 1 eV) in 38 lines counted from another element's or from a metal's Fermi level. Our marks are 25% with nine right signs in ten for each of the first two groups, and 0.5 eV for the third. By those, the first misses. Without GeO₂'s values, whose miss led us to change Ge's PAW file, the first group was 0.29 eV (26.6%) off, and the first misses. 49 more measured values have no calculated one. A measured peak's assignment to a bonding is itself often inferred, and some were measured on another shell, as Ga's and Ge's 3d. Of the shifts in the first two groups, Si's 36 were 0.20 eV (10.8%) off; O's 12 were 0.50 eV (32.1%) off. As a test of the frozen core, HSE06's shifts between gas molecules were set against all-electron ΔSCF in PySCF: Si 2p was, on average over 5 shifts, 0.26 eV (12%) too large; O 1s was, on average over 15 shifts, 0.02 eV (1%) off. In r²SCAN, a cell of twice the area moved six shifts in three clean stacks by up to 0.04 eV (4% of a shift of 1 eV), and a 4 × 4 mesh of k-points by up to 0.01. A shift between two layers includes this model's interface dipole. Its error can only be judged from the band offsets, which have the functional's own error too. Over this study's defects the size checks average 0.02, 0.03 and 0.07 eV at charges 0, ±1 and ±2 (about 9, 3 and 6% of the initial-state changes), though far-reaching forms have none. At ±3 and ±4, where few have one, the correction for the defect's images averages 0.4 eV (25%). No higher charge has one, so those are the least sure. ", "notes": ["An unpaired electron splits the lines of the atoms that it lies on, and the values are of the mean.", "No value is given where it wasn't run, as r²SCAN's hole had drawn electrons into an empty level. That is so in HSE06 for Si122 in charge +1 and Si122 in charge 0.", "No value is given where the hole pulls an empty level under the filled ones, and draws electrons into it, which sudden photoemission need not do. That is so in r²SCAN and PBEsol for Si122 in charge +1, O228 in charge +1 and Si122 in charge 0.", "No value is given where a run didn't converge or gave no result. That is so in HSE06 for O228 in charge +1.", "No value is given where the far atoms' levels don't move as a lone hole would move them, so that its images can't be removed. That is so in PBEsol for O228 in charge 0."], "conventions": "A shift is positive where the binding energy is higher, and counts from a layer's mean line in the clean stack: Si 2p from that of the Si₀.₇₅Ge₀.₂₅ and O 1s from that of the amorphous SiO₂. A mean line is that of the layer's regular inner atoms, with their mean initial state and the mean screening of up to three of them. A shift's initial-state part is that of the core's Kohn–Sham level in the ground state, and its final-state part is the rest, which comes from how the hole is screened. Each binding energy is calculated as a difference from the same line in a gas, and put on an absolute scale by the measured Si 2p at 107.3 eV in SiH₄ (as given in Ozaki, arXiv:1607.05544, 2016) and O 1s at 539.9 eV in H₂O (as given in Huang, J. Chem. Theory Comput., 20, 7990, 2024). A shift uses no measured value. The valence edge of Si₀.₇₅Ge₀.₂₅ is its bulk's, at the layer's middle in the clean stack, in each functional's own bands, and a crystal's includes spin–orbit coupling. Its distance from this cell's last filled level is our DFT code's, with r²SCAN's for PBEsol. A measurement from the Fermi level is higher by that level's height over the edge. An IAO charge is an atom's charge in our DFT code's intrinsic atomic orbitals, in HSE06, without the hole. Atoms keep their numbers in the clean stack. A depth counts from the plane that divides two layers, which an interface's own atoms can lie on either side of. Both interfaces are strained Si₀.₇₅Ge₀.₂₅(110) under SiO₂. Added atoms follow the last. A change is an atom's binding energy with the defect, less its own in the clean stack. Places in Å count from the defect's centre, with z across the layers. A size check is what a cell of twice the area, relaxed again, would add to a line's initial-state part, going by the potential at that atom in our DFT code's HSE06. The values don't include it.", "mean_lines_of_the_clean_stack": [{"line": "Si 2p", "layer": "Si₀.₇₅Ge₀.₂₅", "inner_atoms": 54, "of_which_a_hole_counts_in_the_mean": 1, "shift_eV": "the zero", "Si 2p binding energy from the valence edge of Si₀.₇₅Ge₀.₂₅, eV": {"HSE06": 99.41, "r²SCAN": 99.53, "PBEsol": 99.83}, "standard_deviation_of_their_initial_state_shifts_in_PBEsol_eV": 0.06, "slope_of_the_layer's_initial_state_shifts_along_z_in_PBEsol_eV_per_nm": 0.01, "part of the line that is screening by the other layers, in the continuum model, eV": 0.02}, {"line": "Si 2p", "layer": "amorphous SiO₂", "inner_atoms": 17, "of_which_a_hole_counts_in_the_mean": 3, "shift_eV": {"HSE06": 3.91, "r²SCAN": 4.02, "PBEsol": 3.64}, "Si 2p binding energy from the valence edge of Si₀.₇₅Ge₀.₂₅, eV": {"HSE06": 103.31, "r²SCAN": 103.55, "PBEsol": 103.47}, "standard_deviation_of_their_initial_state_shifts_in_PBEsol_eV": 0.13, "slope_of_the_layer's_initial_state_shifts_along_z_in_PBEsol_eV_per_nm": 0.03, "part of the line that is screening by the other layers, in the continuum model, eV": -0.26}, {"line": "O 1s", "layer": "amorphous SiO₂", "inner_atoms": 34, "of_which_a_hole_counts_in_the_mean": 3, "shift_eV": "the zero", "O 1s binding energy from the valence edge of Si₀.₇₅Ge₀.₂₅, eV": {"HSE06": 532.33, "r²SCAN": 532.63, "PBEsol": 532.78}, "standard_deviation_of_their_initial_state_shifts_in_PBEsol_eV": 0.12, "slope_of_the_layer's_initial_state_shifts_along_z_in_PBEsol_eV_per_nm": 0.03, "part of the line that is screening by the other layers, in the continuum model, eV": -0.22}], "the_same_atoms_in_the_clean_stack": [{"atom": "Si122", "place": "1.4 Å into the amorphous SiO₂ from interface 1", "bonds_angstrom": {"H123": 1.474, "O228": 1.619, "O189": 1.628, "Si113": 2.335}, "iao_charge": 1.2, "Si 2p shift, eV": {"HSE06": 1.9, "r²SCAN": 1.97, "PBEsol": 1.72}, "parts_of_PBEsol's_shift_eV": {"initial_state": 0.51, "final_state": 1.21}}, {"atom": "O228", "place": "1.8 Å into the amorphous SiO₂ from interface 1", "bonds_angstrom": {"Si154": 1.612, "Si122": 1.619}, "bond_angles_degrees": [148], "iao_charge": -0.91, "O 1s shift, eV": {"HSE06": -0.72, "r²SCAN": -0.71, "PBEsol": -0.71}, "parts_of_PBEsol's_shift_eV": {"initial_state": -0.08, "final_state": -0.63}}], "with_the_defect": [{"charge": "+1", "net_spin_moment_mu_B": 0, "Fermi levels at which our DFT code's HSE06 has it lowest of the charges that stayed at the defect, in eV over the valence edge of Si₀.₇₅Ge₀.₂₅ where that layer comes nearest, in a gap of 0.9 eV": [0.0, 0.35], "place": "1.0 Å into the amorphous SiO₂ from interface 1", "atoms_with_a_hole": [{"atom": "Si122", "which": "0.0 Å from the defect's centre", "place": "1.0 Å into the amorphous SiO₂ from interface 1", "bonds_angstrom": {"O228": 1.577, "O189": 1.586, "Si113": 2.291}, "bond_angles_degrees": [117, 120, 123], "iao_charge": 1.4, "size_check_eV": 0.0}, {"atom": "O228", "which": "1.6 Å from the defect's centre", "place": "1.8 Å into the amorphous SiO₂ from interface 1", "bonds_angstrom": {"Si122": 1.577, "Si154": 1.664}, "bond_angles_degrees": [136], "iao_charge": -0.87, "size_check_eV": -0.01}], "near_atoms_angstrom": {"Si122": [0.0, 0.0, 0.0], "O228": [0.31, 1.34, 0.77], "O189": [0.3, -1.35, 0.78], "Si113": [-1.02, 0.06, -2.05], "Si157": [1.2, -2.65, 0.26], "Si154": [1.04, 2.79, 0.42], "O226": [2.34, -1.95, -0.62], "O227": [2.37, 2.35, -0.4], "Si117": [-2.1, -2.03, -2.11], "Si118": [-2.21, 2.1, -1.96], "O186": [0.3, -3.63, -0.65], "O197": [0.12, 3.71, -0.52], "O193": [-3.05, 2.17, -0.55], "Ge105": [0.62, 0.05, -3.87], "O205": [-3.0, -2.42, -0.79], "O202": [-2.44, -1.74, 2.82], "O182": [1.76, -3.39, 1.55]}, "PBEsol's initial-state changes of the near atoms' lines, with no hole, eV": {"Si122 2p": 1.93, "O228 1s": 1.52, "O189 1s": 1.45, "Si113 2p": 0.99, "Si157 2p": 0.79, "Si154 2p": 0.76, "O226 1s": 0.6, "O227 1s": 0.53, "Si117 2p": 0.49, "Si118 2p": 0.5, "O186 1s": 0.53, "O197 1s": 0.49, "O193 1s": 0.39, "Ge105 2p": 0.46, "O205 1s": 0.36, "O202 1s": 0.3, "O182 1s": 0.57}}, {"charge": "0", "net_spin_moment_mu_B": 1, "hirshfeld_spins_in_dft's_HSE06": {"Si113": 0.13, "Si122": 0.56}, "Fermi levels at which our DFT code's HSE06 has it lowest of the charges that stayed at the defect, in eV over the valence edge of Si₀.₇₅Ge₀.₂₅ where that layer comes nearest, in a gap of 0.9 eV": [0.35, 0.9], "place": "1.4 Å into the amorphous SiO₂ from interface 1", "atoms_with_a_hole": [{"atom": "Si122", "which": "0.0 Å from the defect's centre", "place": "1.4 Å into the amorphous SiO₂ from interface 1", "bonds_angstrom": {"O228": 1.623, "O189": 1.63, "Si113": 2.337}, "bond_angles_degrees": [111, 112, 115], "iao_charge": 1.03, "size_check_eV": 0.0}, {"atom": "O228", "which": "1.6 Å from the defect's centre", "place": "1.9 Å into the amorphous SiO₂ from interface 1", "bonds_angstrom": {"Si154": 1.619, "Si122": 1.623}, "bond_angles_degrees": [147], "iao_charge": -0.9, "O 1s shift, eV": {"HSE06": -0.81, "r²SCAN": -0.81}, "change_eV": {"HSE06": -0.09, "r²SCAN": -0.09}, "size_check_eV": 0.0}], "near_atoms_angstrom": {"Si122": [0.0, 0.0, 0.0], "O228": [0.79, 1.33, 0.48], "O189": [0.77, -1.35, 0.48], "Si113": [-0.53, 0.06, -2.28], "Si157": [1.64, -2.59, -0.1], "Si154": [1.48, 2.74, 0.05], "Si117": [-1.66, -1.98, -2.48], "O226": [2.84, -1.97, -0.97], "O193": [-2.65, 2.21, -0.97], "Si118": [-1.77, 2.06, -2.36], "O202": [-1.99, -1.75, 2.45], "O205": [-2.58, -2.43, -1.19], "O227": [2.82, 2.35, -0.78], "O186": [0.75, -3.57, -1.04], "O197": [0.56, 3.67, -0.9], "O222": [1.67, 3.55, 1.42], "O182": [2.21, -3.42, 1.15]}, "PBEsol's initial-state changes of the near atoms' lines, with no hole, eV": {"Si122 2p": 0.26, "O228 1s": 0.19, "O189 1s": 0.14, "Si113 2p": 0.12, "Si157 2p": 0.06, "Si154 2p": 0.08, "Si117 2p": 0.01, "O226 1s": 0.02, "O193 1s": 0.01, "Si118 2p": 0.01, "O202 1s": 0.05, "O205 1s": 0.0, "O227 1s": 0.04, "O186 1s": 0.03, "O197 1s": 0.03, "O222 1s": 0.04, "O182 1s": 0.03}}], "median minutes for one hole on 32 CPUs, with each functional starting from the last one's orbitals": {"PBEsol": 4.0, "r²SCAN": 5.5, "HSE06": 23.2}, "run_times": ["single points of the ground state in VASP, in PBEsol, then r²SCAN, then HSE06, 3 runs (230 to 231 atoms): 2,395 to 3,111 s each on 32 vCPUs (AMD EPYC).", "single points with a core hole in VASP, in PBEsol, then r²SCAN, then HSE06, 11 runs (230 to 231 atoms): 1,481 to 9,929 s each on 32 vCPUs (AMD EPYC).", "single points with a core hole in VASP, in PBEsol, then r²SCAN, 2 runs (230 atoms): 1,014 to 1,213 s each on 32 vCPUs (AMD EPYC, Intel Xeon).", "single points with a core hole and no empty bands in VASP, from PBEsol's ground state, in PBEsol, then r²SCAN (230 atoms): 1,036 s on 32 vCPUs (AMD EPYC)."]}